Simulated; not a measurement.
{"formula": "Ta3Nb2Fe2", "space_group": "I4/mmm", "property": "magnetocrystalline anisotropy and orbital moments", "method": {"name": "r²SCAN with spin–orbit coupling, in the projected form, by second variation, summed by tetrahedra", "program": "dft", "known_error": "On 20 ferromagnetic metals in our tests, given their measured structures and orders, it had the measured easy direction for 16 and the anisotropy constant within a factor of two for 10, but another order can reverse its sign. r²SCAN has no unique form for spins that can tilt. On 60 random magnets with small cells, in the DFT code but with smearing, older PAW data and coarser k-meshes, the spin–orbit part in its multicollinear form, which we trust less, differed from the projected form's by a median of 21%, and had the other sign for 6. In the projected form, second variation came within 10% of self-consistent runs for 56 of the 58 of those that had both."}, "notes": ["In the calculated order, spins are opposed in all of the Fe–Fe pairs at 2.93 Å and in none at 3.17 Å. The real crystal's pattern can be another.", "With so heavy an element, second variation can be a third off a self-consistent result.", "The anisotropy is for 0 K, and includes the dipolar energy. We haven't tested the orbital moments against measurements.", "An element's sites are numbered as they come in the structure.", "The remaining notes are on the crystal's structure and ground state.", "r²SCAN puts the magnetic metals Cr, Fe and Co too low in energy beside many of their compounds, so one that has been made can seem unstable, most of all where that element is among its competing phases.", "r²SCAN can give a metal moments that are too large, or that the real one lacks, and can choose the wrong order."], "structure": {"cell": {"a": 3.172, "c": 22.163}, "sites": [["Ta", "2a", 0, 0, 0], ["Ta", "4e", 0, 0, 0.1343], ["Nb", "4e", 0, 0, 0.2869], ["Fe", "4e", 0, 0, 0.434]], "relaxed_in": "r²SCAN", "starting_structure": "a calculated one from the Alexandria database"}, "values": {"anisotropy_constant_MJ_per_m3": 5.4, "anisotropy_energy_meV_per_magnetic_atom": 1.9, "easy_axis": "c", "direction_is_clear_of_the_k_point_error": true, "orbital_moments_μB": {"spins along c": {"Ta2": -0.001, "Nb": -0.01, "Fe": 0.051}, "spins along a": {"Ta2": -0.013, "Nb": -0.005, "Fe": 0.045}}}, "ground_state": {"method": "r²SCAN", "program": "dft", "energy_above_hull_meV_per_atom": 50, "magnetic_order": "antiferromagnetic"}, "notes_on_the_results": {"notes": ["Spin–orbit coupling is added to the collinear state by second variation. In r²SCAN the spin moments within atomic spheres are Ta2 ±0.18, Fe ±1.73 μB.", "The easy axis is c. Spins at right angles to it, along a, cost 1.88 meV per magnetic atom more, so K = 5.40 MJ/m³, to within about 0.07 from the k-points and how they are summed.", "In meV per magnetic atom, the energy along a less that along c is made of +1.85 from spin–orbit coupling in second variation with smearing, +0.05 from removing the smearing and −0.02 from the dipolar fields between the atoms (without a sample's shape). Half the change in each element's spin–orbit energy is Ta +1.86, Nb −0.01, Fe −0.13. That splits what two elements cause together equally between them, and would add up to the first part if second order were exact.", "Orbital moments are means over a site's atoms, projected on orthogonalised (Löwdin) atomic orbitals, in second variation, and positive where parallel to the atom's spin.", "The dipolar part is summed over the spin density of the run without spin–orbit coupling. It leaves out each atom's field on itself, taking an atom to be all the points that lie nearest to it.", "In its projected form, r²SCAN sees the spin density only along the direction that is being tested, so a tilt of the spins away from that direction has no exchange field.", "The finest k-mesh has 3,136 points. The directions' energies are summed on it by tetrahedra, which have no smearing but converge more slowly with the k-mesh. The density, the spin and orbital moments and the elements' shares have a Gaussian smearing of 0.1 eV. The PAW data and the cutoff, of 561 eV, are the defaults of the DFT code."]}, "run_times": {"this_property": ["r²SCAN single point (7 atoms, 392 k-points, spin-polarised): 50 s on 4 vCPUs (Intel Xeon).", "NumPy and SciPy, dipolar sum over the spin density: 5 s on 4 vCPUs (Intel Xeon).", "r²SCAN single point with force-theorem magnetic anisotropy, continued from the converged state, 2 runs (7 atoms, 392 k-points, spin-polarised): 2.4 min and 8.0 min (3,136-point k-mesh for the non-self-consistent bands) on 4 vCPUs (Intel Xeon).", "Together these used 45 vCPU-minutes."]}}